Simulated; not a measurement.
{"step": "AlH(CH3)2* → AlH(CH3)* + CH3*", "covered_by": "CH3*, 12 in the cell, or 8.6 a nm²", "face": "Al₃Ta(110)", "about": "Part of a network of reactions for the thermal atomic layer deposition of Al3Ta on itself. The slab was cut from the crystal at rev-vdW-DF2's lattice (a = 3.846, c = 8.550 Å), and is 8.1 Å thick, with its lowest 57% of atoms held and Al outermost. In rev-vdW-DF2 it had the lowest surface energy of 23 endings of 9 low-index faces that aren't polar, each in its smallest cell, at chemical potentials midway between those of the film's equilibria with its two neighbouring solids. In rev-vdW-DF2's tests of this slab with Cl, CO and an adatom, a finer k-mesh than the energies' moved an energy of adsorption by up to 0.01 eV (0.7%), a wider cell (where the site was the same) by 0.01 eV (0.6%), and more held layers by 0.04 eV (2.3%), where the percentages are of those energies' mean size.", "method": "Plane-wave PAW DFT in our DFT code. rev-vdW-DF2 made the structures and vibrations, from starts that learned potentials proposed, and r²SCAN+rVV10, optB88-vdW and RPBE are single points on those structures. optB88-vdW is close kin to rev-vdW-DF2, so their agreement shows little. RPBE has no dispersion, so it binds large fragments too weakly, to the slab and to each other. A star marks what is adsorbed. Energies are electronic, with no zero-point energy unless they say so. PET-MAD ran with D3 dispersion. The slab is Al66Ta18, with its lowest 48 atoms held, in a cell of 1.40 nm² by 25 Å, with a dipole correction. Its k-mesh is 2×2 shifted for structures and 3×3 for energies, which are extrapolated from a Gaussian smearing of 0.2 eV. Each energy had a search for lower electronic states. rev-vdW-DF2's also tested for a magnet, and the other methods have spin only where it found one. In a bond or a structure the slab's atoms are marked (s) and the layer's (l), and z is from the slab's highest atom under the layer alone. Atoms count as bonded within 1.22 times the sum of their covalent radii plus 0.1 Å, and hollows of different stacking aren't told apart. Wavenumbers are with the slab held still, so by the reduced mass the stretch of a bond to one of its atoms is too low, by up to about half where that atom is much the lighter. The layer is held still too, so the stretch of a heavy atom's bond to one of its light atoms can be several times too low. The layer's copies are spectators, and whatever the equation names is added to them. Every structure has that same count, which stay whole on the slab but are arranged anew, and its energy is taken against the layer alone, as its own search arranged it, which needn't be the lowest way. What is added can squeeze the spectators into the rest of a small cell, which can cost more than on a wide face at this coverage. Only a metal atom that is added, bare or in a complex, may bond to spectators, and not if one of its ligands is their like. Any other bond to one counts as another species, and so as another step. Whether such a layer would form, or last at a process's temperature, isn't tested here. Each reactant and product is at its lowest found, in a cell of its own with the whole layer. But AlH(CH3)2* was sought by landing the free molecule, so a lower form may lie behind a barrier. A path may pass through such a form, and the values still count from the given one.", "the_layer_alone_in_rev-vdW-DF2": {"copies_by_their_bonds": {"C to 1 Al": 9, "C to 1 Al and 1 Ta; H to 1 Ta": 3}}, "search": "The learned potential PET-MAD began 36 scans and 80 guesses with the bonds half made, tried tops in 96 further arrangements of the spectators, and refined the lowest. DFT tried 1 of its lowest paths, and a lower one may exist. Moves between sites, of the spectators too, are taken to be faster than the step.", "known_errors": ["Against 15 barriers of small molecules on Ru, Rh, Ir and NiAl, derived from measurements (three are those of functionals that match molecular beams, one of them RPBE), the mean absolute error was 0.41 eV (46% of the mean size) in rev-vdW-DF2, 0.50 (55%) in r²SCAN+rVV10, 0.35 (39%) in optB88-vdW and 0.16 (18%) in RPBE. On average rev-vdW-DF2 put the 7 from the gas 0.56 eV (77%) too low, the 5 splittings on the surface 0.29 eV (31%) too low and the 3 recombinations 0.28 eV (22%) too high. In rev-vdW-DF2, 29 differences between them of over 0.2 eV (0.87 on average) were 58% off, and 86% had the right sign. So rev-vdW-DF2 missed our pass mark (0.2 eV and 25%, with differences under 50% off and 85% right in sign). RPBE met it. Trends between faces are barely tested. No measured case had a halogen, a precursor or a large ligand, or was on Mo or a silicide.", "In all 26 whole reactions that were checked against tabulated enthalpies (of metal halides, carbonyls and RuO₄), all four methods put the way from the gaseous precursor to the film too far uphill, by a mean 1.6 to 1.9 eV a molecule (47% to 57% of the mean size). Their spread doesn't show this error, and how it's shared among the steps is unknown.", "That check is of clean faces. Among spectators only two values were checked, water's binding among O on Ru and CO's barrier to burning among O on Rh (with 0.44 of a layer, against the measured 0.5), and the mean absolute error was 0.18 eV (20% of the mean size) in rev-vdW-DF2, 0.33 (37%) in r²SCAN+rVV10, 0.18 (21%) in optB88-vdW and 0.27 (30%) in RPBE. These are too few for a pass.", "A lower arrangement may exist. A fragment that is no step's reactant has seldom had such a start.", "Of 161 random states and tops on covered faces, a search twice as long from another seed found one lower by over 0.1 eV for 29 (18%), by 1.12 eV at most, and only a higher one for 25. It found one for 1 of the 2 that had none.", "In 14 random cases with no spin in the narrower cells, VASP's r²SCAN+rVV10 gave the saddles' heights over their two ends within 0.008 eV of this program's on average (1.0% of their mean size), and 0.04 eV at worst."], "outcome": "On the lowest proposed path DFT couldn't converge this step's saddle, so the barrier is only an estimate, which may be too high or too low. The top is no stationary point: DFT relaxed it with its reacting coordinates held where PET-MAD's path was highest, and with springs on any other bond within the adsorbate that was about to part. ", "top_above_the_reactants_eV": {"clean": {"r²SCAN+rVV10": 0.54, "optB88-vdW": 0.53, "RPBE": 0.49}}, "top_above_the_free_molecule_eV": {"clean": {"r²SCAN+rVV10": -1.41, "optB88-vdW": -1.12, "RPBE": -0.52}}, "in_rev-vdW-DF2": {"apart": {"AlH(CH3)2*": "it lies clear of the slab", "CH3*": "C to 1 Al"}, "at_the_top": {"bonds_to_the_slab_Å": {"Al1–Ta(s)": [2.71], "Al1–Al(s)": [2.78, 2.88, 2.94], "C6–Al(s)": [2.04], "H10–Al(s)": [1.82]}, "own_bonds_Å": {"Al1–C2": 2.01, "Al1–H10": 1.75}, "bader_charge_e": -1.02, "bader_charges_e": {"Al1": 1.25, "C2": -0.68, "C6": -0.69}, "work_function_eV": {"the_layer_alone": 4.65, "with_it": 4.6}, "wavenumbers_cm-1": "72i 150 169 196 222 240 272 301 325 430 564 576 634 638 687 713 788 1181 1201 1392 1401 1410 1422 1440 2948 2984 3013 3033 3051 3067", "to_the_nearest_spectators_Å": ["H8–H(l) 1.89", "H9–H(l) 2.00", "H8–C(l) 2.46"]}}, "notes": ["AlH(CH3)* has no energy on this layer, as no state was found in which both stay whole, with no bond between them that would count as another species.", "AlH(CH3)2* is bound differently on the clean face (Al to 2 Al and 1 Ta; C to 1 Al; H to 1 Al), so the two faces' values are of unlike states."], "doubts": ["The barrier to getting through the layer from the gas has no estimate here, and may be what limits this step.", "Some of these results are doubtful; see the notes after them."], "notes_on_the_results": {"doubts": ["In rev-vdW-DF2 2 of 5 starts of AlH(CH3)2* didn't stay as they were. The lowest of those became AlH(CH3)* + CH3*, 0.90 eV above the given state, which may be short-lived.", "The top, with the layer, moves an atom of the slab by about 1.8 Å, so it doesn't simply lie on the face as that was cut."]}, "run_times": ["a search for a fragment's layers with the learned potential PET-MAD (172 atoms): 5,309 s on 16 vCPUs (AMD EPYC).", "anneals by molecular dynamics, and relaxations with a learned potential, and not DFT (132 atoms): 122 s on one shared H100.", "relaxations with a learned potential, and not DFT (132 atoms): 1 s on one shared H100.", "rev-vdW-DF2 relaxation of a slab in our DFT code, 5 runs (132 atoms): 141 to 228 s each on 16 vCPUs (AMD EPYC).", "rev-vdW-DF2 single point on a slab in our DFT code, with a search for lower electronic states, 3 runs (132 to 142 atoms): 26 to 442 s each on 16 vCPUs (AMD EPYC, Intel Xeon).", "a search for a fragment's poses with the learned potential PET-MAD (94 atoms): 1,021 s on 16 vCPUs (Intel Xeon).", "a search for a step's saddles with the learned potential PET-MAD, 2 runs (94 to 142 atoms): 1,071 to 2,711 s each on 16 vCPUs (AMD EPYC, Intel Xeon).", "a search for a fragment's poses among spectators with the learned potential PET-MAD (142 atoms): 1,206 s on 16 vCPUs (AMD EPYC).", "rev-vdW-DF2 search for a saddle and its ends in our DFT code, with the learned potential PET-MAD choosing the steps (142 atoms): 595 s on 16 vCPUs (Intel Xeon).", "r²SCAN+rVV10 single point on a slab in our DFT code, with a search for lower electronic states, 2 runs (132 to 142 atoms): 172 to 181 s each on 16 vCPUs (AMD EPYC).", "optB88-vdW single point on a slab in our DFT code, with a search for lower electronic states, 2 runs (132 to 142 atoms): 48 to 86 s each on 16 vCPUs (AMD EPYC).", "RPBE single point on a slab in our DFT code, with a search for lower electronic states, 2 runs (132 to 142 atoms): 46 to 79 s each on 16 vCPUs (AMD EPYC).", "rev-vdW-DF2 force constants of an adsorbate by finite differences in our DFT code, 2 runs (142 atoms): 443 to 683 s each on 16 vCPUs (AMD EPYC, Intel Xeon)."]}